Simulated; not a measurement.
{"formula": "RbPbNpCl6", "space_group": "P-31c", "property": "refractive index and optical absorption", "method": {"name": "r²SCAN+rVV10 by independent particles, moved to HSE06's gap, without excitons, local fields, phonons or spin–orbit coupling", "program": "dft", "known_error": "In our test on PbTe, whose gap spin–orbit coupling nearly closes, this method falsely made it a solar cell of 28% efficiency."}, "notes": ["In a magnet one shift for all transitions is crude, and those within an ion's own shell, which colour many such crystals, are missing. With Pb and Np, spin–orbit coupling could lower the edge by anything from almost nothing to about 1.2 eV, and no value from this spectrum is corrected for that. If p, d or f levels of Pb and Np form a band edge, spin–orbit coupling mixes them, which can brighten a weak or forbidden transition, though not one that parity forbids. r²SCAN+rVV10 misplaces the f levels of Np, so the transitions from or to them are unreliable.", "Spin–orbit coupling, which is left out, splits a partly filled f shell, and may change the gap and this spectrum markedly.", "The onsets share the error of HSE06's gap. We have no test on such magnets, and in our tests on four magnetic dioxides of actinides HSE06 missed the measured gap by 0.3 eV on average.", "The remaining notes are on the crystal's structure and ground state.", "A partly filled 5f shell has several states in r²SCAN, and a calculation can end in one that is up to 0.1 eV per atom above the lowest, with another gap and another ranking of the magnetic orders.", "The ground state's moments on neptunium are the spins alone, without the orbital moments that spin–orbit coupling brings. The real moments on neptunium, and their order, may be quite different, or they may vanish.", "r²SCAN puts the filled 5f levels of neptunium too high and the empty ones too low, so the real gap may be much wider than r²SCAN's, as it was by 1.5 to 2 eV in our tests of three dioxides.", "With spin–orbit coupling a gap in r²SCAN+rVV10 is usually too narrow, so it needn't be nearer the real one than the gap without.", "r²SCAN+rVV10 can choose the wrong magnetic order, or give one to a crystal that really has none."], "caution": "Some of these results are doubtful; see the notes after them.", "values": {"refractive_index_at_long_wavelengths": 1.7, "electronic_permittivity": 2.88, "refractive_index_at_589_nm": 1.72, "refractive_index_at_589_nm_by_polarisation": {"across c": 1.73, "along c": 1.71}, "birefringence_at_long_wavelengths": 0.02, "birefringence_at_589_nm": 0.019, "abbe_number": 38, "onset_of_direct_absorption_at_1_per_μm_eV": 4.83, "onset_above_band_gap_eV": 1.04, "onset_of_direct_absorption_at_10_per_μm_eV": 5.21, "direct_absorption_at_589_nm_per_μm": 0, "efficiency_of_an_ideal_solar_cell_0.5_μm_thick_by_direct_absorption_percent": 0.0}, "structure": {"cell": {"a": 7.394, "c": 13.201}, "sites": [["Rb", "2b", 0, 0, 0], ["Pb", "2c", "1/3", "2/3", 0.25], ["Np", "2d", "2/3", "1/3", 0.25], ["Cl", "12i", 0.0144, 0.3804, 0.63]], "relaxed_in": "r²SCAN+rVV10", "starting_structure": "a calculated one from the Alexandria database"}, "ground_state": {"method": "r²SCAN+rVV10", "program": "dft", "energy_above_hull_meV_per_atom": 89, "magnetic_order": "ferromagnetic", "kind_of_order_is_decided_in_this_method": false}, "notes_on_the_results": {"notes": ["Spin–orbit coupling takes much of r²SCAN+rVV10's gap, so this spectrum, which lacks it, may be far from the real one.", "Every transition is moved up by 1.89 eV, which makes the least direct gap 3.79 eV, as in HSE06. That is also its band gap.", "The transition across r²SCAN+rVV10's least direct gap, at Γ, is forbidden or nearly so: its Kane energy 2|p|²/m is under 0.01 eV. No transition at that point up to 3.0 eV higher has a mean Kane energy of 1 eV.", "Direct absorption that is under 1 per μm, but can still matter in a thick piece, begins at the least direct gap of 3.79 eV.", "The polarisations' onsets lie close together: their spread, from where one reaches 1 per μm to where all do, is 0.02 eV.", "Up to 11 eV, the mean ε₂, smoothed by 0.1 eV, has peaks of 1.3 at 5.4 eV, 5.5 at 7.4 eV and 5.9 at 8.4 eV.", "The remaining notes are on the crystal's structure and ground state.", "The magnetic order is undecided, since the lowest states are too close to rank with confidence. The spins lie 7.4 Å or more apart and hardly couple, so they would be paramagnetic at all but the lowest temperatures."]}, "run_times": {"this_property": ["HSE06 single point with band energies, with its SCF unconverged (18 atoms, 18 k-points, bands at 2 k-points, spin-polarised): 1.9 min on 16 vCPUs (Intel Xeon).", "HSE06 single point with band energies (18 atoms, 18 k-points, bands at 2 k-points, spin-polarised): 8.2 min on 16 vCPUs (AMD EPYC).", "HSE06 single point with band energies (18 atoms, 18 k-points, bands at 2 k-points, spin-polarised): 4.3 min on 32 vCPUs (Intel Xeon).", "PBEsol+U single point, 3 runs (18 atoms, 2×2×2 k-mesh, spin-polarised): 31 s to 2.5 min each on 4 vCPUs (Intel Xeon), summing to 3.6 min.", "PBEsol+U search for the lowest filling of the orbitals (18 atoms, 2×2×2 k-mesh, spin-polarised, light settings): 1.7 min on 4 vCPUs (Intel Xeon).", "r²SCAN+rVV10 single point with independent-particle optics, 2 runs (18 atoms, 75 k-points, spin-polarised): 34 s (1 k-point for the optics, 61 empty bands) and 17 min (131 empty bands, k·p interpolation between the k-points) on 16 vCPUs.", "Together these used 10 vCPU-hours."]}}